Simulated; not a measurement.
{"formula": "NbNi2S3", "space_group": "P2_1/m", "property": "one free layer's structure and bands, and the energy to peel it off the crystal", "method": {"name": "r²SCAN+rVV10", "program": "dft", "known_error": "In our tests its exfoliation energies lay within the wide scatter of measurements for three crystals and 35% under the one measurement for a fourth, and of gapless layers only graphene has been compared, whose work function it put 0.3 eV too low."}, "notes": ["The layer's values leave out spin–orbit coupling.", "The shortest contact between the crystal's layers is S–S.", "The layer was relaxed with about 14 Å of vacuum between its images, keeping its symmetry, and wasn't tested for distortions or unstable vibrations. Its cell is converged to about 0.3% by its stress, with any steps made between relaxations in fixed cells.", "The space group and the ground state are the bulk crystal's, as are the sizes of the errors in the later notes, though their warnings about the method hold for the layer too."], "structure": {"free_layer": {"layer_group_in_its_standard_setting": "p2_1/m11", "cell": {"a": 3.477, "b": 10.235, "gamma": 90.0}, "columns": ["element", "x", "y", "height_Å"], "atoms": [["Ni", 0.75, 0.967, -0.85], ["Ni", 0.25, 0.4122, -0.009], ["Ni", 0.75, 0.5878, 0.009], ["Ni", 0.25, 0.033, 0.85], ["Nb", 0.75, 0.213, -0.156], ["Nb", 0.25, 0.787, 0.156], ["S", 0.75, 0.7532, -1.543], ["S", 0.25, 0.0817, -1.534], ["S", 0.75, 0.4097, -1.373], ["S", 0.25, 0.5903, 1.373], ["S", 0.75, 0.9183, 1.534], ["S", 0.25, 0.2468, 1.543]], "relaxed_in": "r²SCAN+rVV10"}, "bulk_crystal": {"cell": {"a": 6.475, "b": 3.483, "c": 9.205, "beta": 100.33}, "sites": [["Ni", "2e", 0.0718, 0.25, 0.4222], ["Ni", "2e", 0.5892, 0.25, 0.0876], ["Nb", "2e", 0.231, 0.25, 0.7058], ["S", "2e", 0.5764, 0.25, 0.84], ["S", "2e", 0.732, 0.25, 0.4964], ["S", "2e", 0.9447, 0.25, 0.1726]], "relaxed_in": "r²SCAN+rVV10", "starting_structure": "a calculated one from the Alexandria database"}}, "values": {"exfoliation_energy_meV_per_Å2": 24.1, "exfoliation_energy_meV_per_atom": 72, "layer_band_gap_eV": 0.0, "layer_states_at_fermi_level_per_eV_per_atom": 0.54, "layer_work_function_eV": 5.43, "layer_magnetic_order": "none", "layer_thickness_between_outermost_nuclei_Å": 3.09, "layer_strain_when_freed_percent": {"least": -0.3, "greatest": -0.2}, "layer_spacing_in_the_crystal_Å": 5.71, "shortest_contact_between_layers_Å": 3.48}, "ground_state": {"method": "r²SCAN+rVV10", "program": "dft", "energy_above_hull_meV_per_atom": 114, "magnetic_order": "none"}, "run_times": {"this_property": ["r²SCAN+rVV10 single point, 13 runs (12 atoms): from 11 s (96 k-points, cell with vacuum) to 60 s (1,152 k-points) on 16 vCPUs, summing to 8.3 min.", "r²SCAN+rVV10 relaxation in a fixed cell, 4 runs (12 atoms, 96 k-points, cell with vacuum): from 16 s to 18 s (both of those: 5 steps) on 16 vCPUs (AMD EPYC), summing to 69 s.", "r²SCAN+rVV10 single point with band energies (12 atoms, 96 k-points, bands at 137 k-points, cell with vacuum): 18 s on 16 vCPUs (AMD EPYC).", "Together these used 2.6 vCPU-hours."]}}